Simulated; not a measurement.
{"formula": "Ba5As2O2", "space_group": "Ima2", "property": "large polarons", "method": {"name": "r²SCAN+rVV10, by Fröhlich's model and Feynman's solution of it, from the band masses, the Born charges and the vibrations at Γ, with the response to a field in r²SCAN", "program": "dft", "known_error": "In our tests on six simple semiconductors and halides, the electrons' coupling lay within 20% of the value that follows from measurements in five (listed by Devreese, arXiv:cond-mat/0004497) and was half of it in CuCl (whose measured phonon we took from memory), and holes, edges of d or f bands and compounds of Pb, Bi or Po weren't tested."}, "notes": ["Spin–orbit coupling is left out. Where an edge is made of the levels of As, other than s levels, it can change that carrier's mass severalfold, and the other values change with the mass.", "Masses are in electron masses, at the polar phonons' energy from each band edge, and α is the Fröhlich coupling. The model leaves out short-range forces, which can trap a carrier whatever its α.", "Here k is in the reciprocal vectors of the cell that is given.", "The remaining notes are on the crystal's structure and ground state.", "The gap in r²SCAN+rVV10 is typically 20 to 30% too narrow, by our tests."], "caution": "Some of these results are doubtful; see the notes after them.", "values": {"electron_frohlich_coupling": 1.44, "electron_polaron_binding_meV": 37, "electron_polaron_mass_m_e": 0.41, "hole_frohlich_coupling": null, "hole_polaron_binding_meV": null, "hole_polaron_mass_m_e": null, "mean_longitudinal_polar_phonon_meV": 25}, "structure": {"cell": {"a": 20.949, "b": 7.514, "c": 7.258}, "sites": [["Ba", "4b", 0.25, 0.1224, 0], ["Ba", "8c", 0.0109, 0.2456, 0.1398], ["Ba", "8c", 0.1413, 0.5526, 0.9161], ["As", "8c", 0.1092, 0.5158, 0.3832], ["O", "4a", 0, 0, 0.3949], ["O", "4b", 0.25, 0.0694, 0.3518]], "relaxed_in": "r²SCAN+rVV10", "starting_structure": "a calculated one from the Open Quantum Materials Database"}, "ground_state": {"method": "r²SCAN+rVV10", "program": "dft", "energy_above_hull_meV_per_atom": 21, "magnetic_order": "none"}, "notes_on_the_results": {"notes": ["ε∞ is 6.56 and ε₀ is 22.3, and 1/ε∞ − 1/ε₀, as a mean over directions, is 0.107. The longitudinal polar modes that screen most lie between 13 and 45 meV. One mean stands for them only roughly.", "Electrons, at Γ: the conductivity mass is 0.31, and α uses ⟨√m⟩² = 0.32. Summed over the polar modes, α is 1.44, and with a mean phonon of 25 meV the length √(ħ/2mω) is 21.8 Å. The polaron is bound by 36.9 meV, and its mass is 0.41.", "Holes, at a point near k = (0, 0.09, 0.22): the conductivity mass is 1.1, and α uses ⟨√m⟩² = 1.3. Summed over the polar modes, α is 2.85, and with a mean phonon of 25 meV the length √(ħ/2mω) is 10.7 Å. The polaron is bound by 75.6 meV, and its mass is 2.6. With the band's anisotropy, the coupling is taken to add to the polaron's mass as α = 3.88 would in a round band. By direction and band, the masses run from about 0.60 to 6.0 or more, so one mass stands for them only roughly. None of these numbers for the holes counts as a value, since in r²SCAN+rVV10 another valley at a point near k = (1, 0.08, 0), or a flat stretch of the band, lies within 0.05 eV of their edge, and the model leaves that out.", "With so narrow a calculated gap, ε∞ and a light band's mass can be far off, and the polarons' values with them."]}, "run_times": {"this_property": ["r²SCAN+rVV10 finite-difference Γ-point phonons with their ground state (18 atoms, 36 k-points): 4.3 min on 16 vCPUs (Intel Xeon).", "r²SCAN DFPT permittivity and Born charges with their ground state (18 atoms, 36 k-points, 144-point k-mesh for the density and further k-points of its own for the field's response): 4.3 min on 16 vCPUs (Intel Xeon).", "r²SCAN+rVV10 single point with band energies, 4 runs (18 atoms, 24 k-points): from 7 s (bands at 10 k-points) to 34 s (bands at 204 k-points) on 16 vCPUs, summing to 65 s.", "Together these used 2.6 vCPU-hours."]}}